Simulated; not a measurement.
{"formula": "Sc2Te3", "space_group": "Fddd", "property": "point defect", "of": {"defect": "Zn on Sc's site", "site": ["Sc", "16g", 0.125, 0.125, 0.0428]}, "method": {"name": "r²SCAN+rVV10 supercell at one k-point, searched from several starting structures in PBEsol, corrected for its size, and set against HSE06's band edges, with the energies of the states that are stable or nearly so from a larger supercell of 120 atoms", "program": "VASP 6.6.1, with our DFT code for the band edges and the permittivity, and pydefect 0.10.1 for the correction", "known_error": "Twenty-four acceptors' levels were 0.26 eV from measured ones on average, and mostly too deep; formation energies were 0.5 eV off for Schottky and Frenkel pairs, nearly all in halides, and a like calculation of neutral oxygen vacancies was 0.8 eV off; those tests had no larger supercell, with which 21 acceptors' error fell from 0.22 to 0.16 eV."}, "notes": ["Only the nearest neighbours are listed, so longer bonds may be left out. An element's sites are numbered in the order in which the structure lists them.", "The remaining notes are on the crystal's structure and ground state.", "With spin–orbit coupling a gap in r²SCAN+rVV10 is usually too narrow, so it needn't be nearer the real one than the gap without."], "caution": "Some of these results are doubtful; see the notes after them.", "structure": {"origin_choice": 2, "cell": {"a": 8.255, "b": 11.661, "c": 24.681}, "sites": [["Sc", "16g", 0.125, 0.125, 0.0428], ["Sc", "16g", 0.125, 0.125, 0.3746], ["Te", "16e", 0.378, 0.125, 0.125], ["Te", "32h", 0.1247, 0.3749, 0.5419]], "relaxed_in": "r²SCAN+rVV10", "starting_structure": "a measured one from the Crystallography Open Database"}, "values": {"host_band_gap_eV": 0.6, "stable_charges": [0, -1], "transition_levels": [{"charges": "0/-1", "above_valence_band_eV": 0.01, "below_conduction_band_eV": 0.59, "kind": "shallow acceptor"}], "formation_energy_with_fermi_level_at_valence_band_top_eV": {"0": 1.05, "-1": 1.06}, "formation_energy_with_fermi_level_in_mid_gap_eV": 0.76, "growth_for_these_energies": {"favours_the_defect": "most", "chemical_potentials_from_elements_at_0_K_eV": {"Zn": -1.07, "Sc": -3.6}, "in_equilibrium_with": ["elemental Te", "solid ZnTe from the Materials Project"]}}, "ground_state": {"method": "r²SCAN+rVV10", "program": "our DFT code", "energy_above_hull_meV_per_atom": 0, "magnetic_order": "none"}, "notes_on_the_results": {"notes": ["Charges from +1 to −1 were calculated, in a supercell of 60 atoms whose images lie 11.7 Å apart. There, at one mean-value k-point, away from Γ, VASP relaxed 35 defect structures with PBEsol, and then, with r²SCAN+rVV10, the best at each charge that the defect held. A relaxation stops, often at its first step in the second functional, once it is predicted to gain under 4 meV more in the first or 8 meV in the second, and that gain is counted. One that runs out of steps may have up to 50 meV left. The size correction (after Kumagai and Oba) uses a static permittivity of 22 to 23 by axis, from our DFT code's perturbation theory with r²SCAN. That functional gives this crystal a direct gap of only 0.26 eV, so the permittivity is a rough one, from a coarse k-mesh that avoids the points of high symmetry. Each of two sites of Sc had its own search through the charges. The numbers here are for the site Sc1, on which the defect costs least in r²SCAN+rVV10, to within 0.05 eV, at a charge of −1.", "Aligned by the mean electrostatic potential, HSE06's valence-band top lies 0.14 eV below r²SCAN+rVV10's, and its conduction-band bottom 0.22 eV above r²SCAN+rVV10's, whose gap is 0.24 eV with the supercell's settings. Spin–orbit coupling is left out, and may narrow that gap by up to a few tenths of an eV. Unless it is said below, a deep level stays put while those edges move, so its depth changes by that edge's shift.", "With r²SCAN+rVV10, VASP also relaxed the states that are stable or nearly so in a larger supercell, of 120 atoms whose images lie 16.0 Å apart, and corrected them likewise. That changed their energies by +0.01 eV at −1. The results include those changes, while the structures and any other state's energy are the first cell's. Counting from the valence-band top, the first cell alone gave (0/−1) shallow, under 0.01 eV from the valence-band top by a hydrogen-like model.", "The level (0/−1) is shallow: no deeper state of its hole was found by a search that began in PBEsol, and a hydrogen-like model with a calculated band mass of 0.28 free-electron masses binds it by under 0.01 eV.", "At a charge of −1, it has 4 Te at 2.66 to 2.72 Å, where Sc had 6 Te at 2.92 Å (of which 2 Te are now 3.57 Å away), and lies 0.7 Å off the site.", "The levels on the other site are only for information, and are from r²SCAN+rVV10's energies in the first supercell, counted from HSE06's valence-band top. On Sc2 it costs 0.05 eV more in mid-gap, and has (0/−1) shallow, under 0.01 eV from the valence-band top by a hydrogen-like model.", "Another form of this crystal is 1 meV per atom lower, so this one may be unstable to a distortion that this supercell can't hold.", "The remaining notes are on the crystal's structure and ground state.", "In r²SCAN+rVV10, a gap as narrow as this crystal's is often half the real one, or less."]}, "run_times": {"this_property": ["Our DFT code, r²SCAN single point (20 atoms, 25 k-points): 12 s on 4 vCPUs (AMD EPYC).", "Our DFT code, r²SCAN single point (20 atoms, 96 k-points): 12 s on 16 vCPUs (AMD EPYC).", "Our DFT code, r²SCAN single point with band energies, 2 runs (20 atoms, 48 k-points): 14 s (bands at 18 k-points) and 26 s (bands at 63 k-points) on 16 vCPUs (AMD EPYC).", "Our DFT code, HSE06 single point with band energies, 2 runs (20 atoms, 32 k-points): 2.6 min (bands at 4 k-points) and 3.7 min (bands at 1 k-point) on 32 vCPUs (AMD EPYC).", "Our DFT code, r²SCAN single point with band energies (20 atoms, 32 k-points, bands at 4 k-points): 3 s on one H100 GPU.", "Our DFT code, r²SCAN DFPT permittivity and Born charges with their ground state (20 atoms, 15 k-points): 76 s on one H100 GPU.", "Our DFT code, r²SCAN DFPT Γ-point phonons with their ground state (20 atoms, 15 k-points): 39 min on 16 vCPUs (AMD EPYC).", "pydefect, finite-size charge corrections, 33 runs: 2 to 3 s each on 4 vCPUs (AMD EPYC), summing to 69 s.", "Its runs, timed or not, include those on the perfect crystal, and any on an element, but not those behind its hull of competing phases."]}}